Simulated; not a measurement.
{"formula": "SrVO2(SeO3)F", "space_group": "Pbca", "property": "point defect", "of": {"defect": "La on Sr's site"}, "method": {"name": "r²SCAN supercell at one k-point, searched from several starting structures in PBEsol, corrected for its size, and set against HSE06's band edges", "program": "VASP 6.6.1, with our DFT code for the band edges and the permittivity, and pydefect 0.10.1 for the correction"}, "notes": ["Charges from +1 to −1 were calculated, in a supercell of 144 atoms whose images lie 12.7 Å apart. There, at one mean-value k-point, away from Γ, VASP relaxed ten defect structures with PBEsol, and then, with r²SCAN, the best at each charge that the defect held. A relaxation stops, often at its first step in the second functional, once it is predicted to gain under 4 meV more in the first or 8 meV in the second, and that gain is counted. One that runs out of steps may have up to 50 meV left. The size correction (after Kumagai and Oba) uses a static permittivity of 7.0 to 12.9 by axis.", "Only the nearest neighbours are listed, so longer bonds may be left out.", "The remaining notes are on the crystal's structure and ground state.", "In our tests on thirteen oxides of pentavalent V, the gap in r²SCAN was from 13% narrower than the measured one to 30% wider, and more often wider."], "caution": "Some of these results are doubtful; see the notes after them.", "values": {"stable_charges": null, "transition_levels": null, "formation_energy_with_fermi_level_at_valence_band_top_eV": null, "formation_energy_with_fermi_level_in_mid_gap_eV": null}, "structure": {"cell": {"a": 8.033, "b": 12.888, "c": 9.806}, "sites": [["Sr", "8c", 0.136, 0.1792, 0.2341], ["V", "8c", 0.0862, 0.5962, 0.9511], ["Se", "8c", 0.1707, 0.5915, 0.5542], ["O", "8c", 0.0484, 0.0158, 0.373], ["O", "8c", 0.1284, 0.6122, 0.391], ["O", "8c", 0.1363, 0.1545, 0.5692], ["O", "8c", 0.1859, 0.6684, 0.8428], ["O", "8c", 0.2288, 0.0387, 0.0575], ["F", "8c", 0.0982, 0.7011, 0.1061]], "relaxed_in": "r²SCAN", "starting_structure": "a measured one from the Crystallography Open Database"}, "ground_state": {"method": "r²SCAN", "program": "our DFT code", "energy_above_hull_meV_per_atom": 0, "magnetic_order": "none"}, "notes_on_the_results": {"notes": ["The band edges are HSE06's, by our DFT code, 4.5 eV apart. Aligned by the mean electrostatic potential, HSE06's valence-band top lies 0.66 eV below r²SCAN's, and its conduction-band bottom 0.56 eV above r²SCAN's, whose gap is 3.27 eV with the supercell's settings. Unless it is said below, a deep level stays put while those edges move, so its depth changes by that edge's shift.", "The defect's levels aren't settled, since at a charge of −1 a run didn't finish or didn't settle.", "The study goes on without counting those runs of the defect, so none of the numbers below is settled. That leaves no calculated state at a charge of −1, though one there may be stable. It may lie far lower, so any formation energy below may be far too high, and any charge beyond those that were calculated is a guess. As the Fermi level rises through the gap, the defect's charge goes from +1 to 0. (+1/0) lies 3.21 eV above the valence-band top and 1.28 eV below the conduction-band bottom. A missing state could only deepen the donor level.", "At a charge of +1, it has 2 F at 2.42 Å and 6 O at 2.51 to 2.63 Å, where Sr had 2 F at 2.46 to 2.49 Å and 6 O at 2.59 to 2.68 Å. At a charge of 0, with one unpaired electron and 83% of the atoms' spin on one V, it has 6 O at 2.34 to 2.78 Å and 2 F at 2.40 to 2.49 Å, where Sr had 2 F at 2.46 to 2.49 Å and 6 O at 2.59 to 2.68 Å.", "Formation energy, not settled: −0.17 eV with the Fermi level in mid-gap (−2.41 eV at the valence-band top and 0.79 eV at the conduction-band bottom), under the conditions of growth that favour the defect most, with chemical potentials, counted from the elements at 0 K, of −9.38 eV for La and −7.23 eV for Sr, in equilibrium with elemental Se, solid V₂O₃(SeO₃)₂ from the Materials Project, solid LaF₃ from the Materials Project, solid LaVO₄ from the Materials Project and solid La₃(SeO₃)₄F (structure by analogy). Where the energy is below zero, the defect would form until it had moved the Fermi level.", "At a charge of 0 the defect can capture a hole from the valence-band top, which frees 3.21 eV. Its luminescence isn't settled, since its levels aren't, so these numbers are only for information. The atoms then move, by 3.1 amu^½ Å in mass-weighted distance, and give 1.12 eV to phonons, so the emission peaks at 2.09 eV. Of that relaxation, 0.27 eV is the correction for the cell's size, mostly for the ions' polarisation beyond it. The motion and its forces are only those within the cell. By the forces that set off that motion, the phonons' mean energy is 69 meV, and so the Huang–Rhys factor is 16. That makes the band 0.66 eV wide at half its height in the cold, and 0.70 eV at 300 K. The two states' parabolas cross 0.97 eV up, which is the classical barrier to capture without light. Any error in HSE06's gap passes into these energies.", "Where La has a partly filled d or f shell, its levels are less sure, since r²SCAN misplaces such a shell. At a charge of −1 the extra electrons spread widely from each of the search's usual starting structures that settled in PBEsol, whose conduction band lies too low. A DX centre isn't ruled out."], "on_the_method": {"known_error": "Twenty donors' levels were 0.15 eV from measured ones on average, but the seven deeper than 0.1 eV were 0.4 off and the worst 1.4; formation energies were 0.5 eV off for Schottky and Frenkel pairs, nearly all in halides, and a like calculation of neutral oxygen vacancies was 0.8 eV off."}}, "run_times": {"this_property": ["Our DFT code, r²SCAN single point (72 atoms, 12 k-points): 19 s on 16 vCPUs (AMD EPYC).", "Our DFT code, HSE06 single point with band energies (72 atoms, 4 k-points, bands at 1 k-point): 4.0 min on 32 vCPUs (AMD EPYC).", "Our DFT code, r²SCAN single point with band energies (72 atoms, 24 k-points, bands at 4 k-points): 27 s on 16 vCPUs (AMD EPYC).", "Our DFT code, r²SCAN DFPT Γ-point phonons, permittivity and Born charges with their ground state (72 atoms, 12 k-points, further k-points of its own for the field's response): 7.2 min on 16 vCPUs (AMD EPYC).", "pydefect, finite-size charge corrections, 11 runs: 3 to 5 s each on 4 vCPUs (AMD EPYC), summing to 45 s.", "Its runs, timed or not, include those on the perfect crystal, and any on an element, but not those behind its hull of competing phases."]}}